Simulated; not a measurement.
{"material": "amorphous SiO₂/largely crystalline HfO₂ with an oxide layer of 75% Y and 25% P", "family": "dipole layers between amorphous silica and largely crystalline hafnia", "design": {"dopant": "P", "codopant": "Y", "share": 75}, "added_cations_1e14_per_cm2": {"P": 1.81, "Y": 5.44}, "method": "Learned potentials made this structure. NEP89 quenched the two films, and PET-MAD relaxed them, and then, with every mass set to 25 u, melted the middle of the stack at 5000 K, held it at 3200 K for 4.5 ps, cooled it to 1400 K in 9 ps and then to 100 K, and relaxed it. r²SCAN at 500 eV (PAW, Γ point, dipole correction) then relaxed it for up to 12 steps, towards 0.12 eV/Å. Atoms tagged 0 stayed where the potentials put them, and those tagged 2 moved as one body. The undoped stacks' and crystalline oxides' values were calculated beforehand in the DFT code, with the same PAW files. A threshold shift is the vacuum step of a blank, which is the same stack with a layer of HfO₂, less this stack's. In trials with P alone, no chain of bonds joined the silica to the hafnia in 3 of 16 cells. The shift of such a cell is that of two separate faces with the oxide between them, and not of a bonded gate stack.", "check_against_measurements": "This method missed its check: for six elements, differences between mean shifts were 0.32 V off, where 0.25 was allowed and predicting no change gives 0.44. That supports a large change's direction, and not its size. The other quantities are unchecked. No measured shift was compared for P. Measured with Y alone, in other stacks: −0.14 V for 0.1 nm of its oxide, and −0.22 V for 0.7 nm (Zheng et al., IEEE Transactions on Electron Devices, 2022).", "limits": "There is no silicon channel, gate metal or fixed charge, and the layer was put at the interface by hand. The potentials have no explicit long-range electrostatics. PET-MAD's energies favour large dipoles more than r²SCAN's do, so it probably exaggerates differences between layers. The slab's free faces can set its gap. The melt's height is fixed by an assumed volume for each oxide, which the added thickness mostly repeats.", "note": "This is one small glass. Its step scatters from glass to glass by 0.6 to 1.2 V, depending on the layer, so only the mean of many is a prediction. A state's shares are as the DFT code divides it among the atoms, and another division would give other shares.", "zero_of_the_shifts": "The blank only adds HfO₂ to HfO₂, which should shift nothing, yet its vacuum step lies 0.26 ± 0.05 V from that of the stack with no layer, for an unknown cause. So the zero of these shifts is unsure by about that much, and those from the blank were mostly more negative than the measured ones.", "threshold_shift_of_all_cells_V": {"mean": -0.339, "standard_error": 0.076, "cells": 128, "mean_from_the_stack_with_no_layer": -0.074}, "r2SCAN": {"vacuum_step_hafnia_less_silica_eV": -1.204, "slab_gap_eV": 4.448, "highest_filled_state_shares": {"Si": 0.0, "O": 0.95, "Hf": 0.05, "Y": 0.0, "P": 0.0}, "lowest_empty_state_shares": {"Si": 0.0, "O": 0.42, "Hf": 0.57, "Y": 0.0, "P": 0.0}, "threshold_shift_V": -0.574, "largest_force_left_eV_per_angstrom": 0.062, "dopants": {"P": {"effective_coordination_number": 3.98, "oxygen_bond_angstrom": 1.536, "share_of_its_oxygens_on_Si": 0.0, "share_of_its_oxygens_on_Hf": 0.38}, "Y": {"effective_coordination_number": 5.05, "oxygen_bond_angstrom": 2.232, "share_of_its_oxygens_on_Si": 0.48, "share_of_its_oxygens_on_Hf": 0.41}}, "Si_O_Si_bridges": 41, "oxygens_on_one_Si": 14, "O_O_bonds": 0}, "structure_from_the_learned_potentials": {"cell_angstrom": [10.5, 10.5, 30.0], "elements": "Si O O Si O O O O O O O O O O Si O O O O Si O Si O Si O O O Si O O Si O Si Si O O O O O Si O O Si Si Si Si Si O O O O O O Si Si O O O Si Si Si Si O O O O O O Si Si O O O O O Hf O O Hf Hf O O O Hf Hf O Hf O Hf O O Hf O O O O O O O O O O Hf Hf O Hf O Hf Hf Hf O O Hf O O O O O O O O Hf O O O O O O Hf O O Hf O Hf Hf O Hf O Hf Hf Hf O O O O O Y O Y O Y O Y O Y O O O Y O O O O O P P", "tags": "0110000011001011011111110101001001100110111010111110011011000011000001101222211212122212221112222212212111211111211122111211212112221111222121221111111111111111111111", "positions_angstrom": [[5.218, 5.362, 8.205], [2.208, 6.332, 11.356], [9.725, 3.779, 10.182], [4.324, 3.213, 6.316], [1.137, 1.319, 6.132], [6.629, 0.207, 6.334], [0.399, 10.289, 8.286], [4.559, 6.758, 7.646], [2.731, 3.749, 10.345], [0.798, 3.258, 15.059], [2.836, 3.386, 5.674], [2.194, 7.564, 6.862], [1.054, 8.514, 10.177], [7.838, 1.337, 8.452], [2.156, 2.428, 9.529], [0.183, 6.121, 9.881], [4.456, 1.588, 6.445], [9.056, 9.168, 9.925], [6.594, 5.1, 12.176], [4.488, 2.047, 17.124], [5.464, 5.47, 9.795], [3.981, 10.232, 9.502], [5.33, 0.941, 13.106], [5.288, 5.229, 13.34], [0.028, 6.51, 5.713], [10.159, 8.51, 16.066], [10.154, 7.907, 7.867], [0.823, 7.117, 10.988], [5.563, 3.87, 5.44], [4.366, 4.037, 7.739], [0.707, 4.503, 13.987], [4.326, 9.26, 6.493], [7.028, 4.199, 6.142], [9.499, 5.191, 9.398], [10.215, 7.455, 12.139], [3.38, 8.829, 8.858], [7.637, 2.713, 6.35], [4.493, 9.889, 11.01], [4.651, 1.113, 15.734], [1.472, 2.885, 6.41], [4.02, 4.787, 12.441], [7.022, 9.629, 12.097], [5.769, 0.074, 11.777], [0.607, 7.782, 6.544], [2.606, 4.763, 11.643], [0.201, 0.11, 6.665], [10.05, 2.439, 11.054], [8.122, 5.744, 10.177], [1.447, 5.71, 14.731], [6.195, 1.198, 10.688], [5.58, 4.29, 14.615], [1.792, 2.91, 8.002], [9.182, 0.542, 6.353], [6.771, 4.885, 10.543], [7.41, 1.832, 9.902], [9.522, 5.233, 7.763], [7.054, 3.411, 9.984], [3.081, 1.094, 9.503], [10.381, 8.952, 9.099], [7.81, 1.194, 6.85], [5.103, 0.162, 6.886], [3.623, 8.076, 7.432], [0.885, 1.87, 10.371], [8.768, 1.432, 10.711], [5.194, 0.178, 8.494], [0.514, 9.245, 5.829], [6.644, 5.122, 7.437], [0.252, 3.848, 5.937], [9.777, 5.136, 6.176], [5.856, 0.672, 14.621], [1.407, 4.154, 12.539], [8.309, 4.967, 5.454], [0.17, 5.067, 20.81], [5.462, 8.46, 22.735], [5.463, 5.74, 22.551], [1.965, 6.995, 24.133], [1.964, 5.741, 22.551], [8.111, 1.787, 19.362], [8.808, 5.811, 20.346], [5.46, 1.74, 24.124], [7.207, 9.842, 20.883], [3.71, 0.446, 24.489], [4.265, 8.494, 16.572], [7.211, 9.577, 23.021], [0.212, 4.332, 23.039], [1.959, 3.215, 22.742], [5.939, 7.805, 15.5], [7.208, 2.887, 24.558], [8.959, 1.74, 24.127], [8.962, 3.218, 22.746], [0.58, 1.192, 19.808], [5.442, 4.724, 16.631], [3.987, 6.008, 16.723], [7.211, 8.141, 24.555], [1.955, 0.491, 22.538], [8.966, 5.746, 22.557], [8.958, 0.493, 22.538], [1.964, 8.462, 22.735], [0.204, 9.419, 20.921], [0.21, 2.886, 24.56], [5.46, 0.489, 22.537], [0.453, 3.597, 17.986], [3.712, 4.33, 23.031], [6.761, 3.271, 19.373], [5.432, 7.577, 18.948], [5.377, 6.089, 20.438], [3.713, 8.143, 24.554], [2.13, 5.552, 20.423], [7.298, 8.526, 19.124], [1.815, 10.23, 20.132], [2.036, 6.02, 18.471], [3.492, 7.047, 20.345], [5.463, 6.993, 24.134], [5.615, 4.887, 18.795], [3.708, 9.966, 20.856], [6.144, 10.271, 18.578], [7.208, 0.445, 24.494], [3.715, 5.698, 24.506], [8.004, 7.363, 14.667], [6.011, 2.607, 17.453], [3.737, 4.542, 20.899], [3.713, 9.578, 23.017], [7.212, 4.533, 20.909], [5.937, 9.584, 14.746], [7.213, 5.698, 24.511], [7.196, 7.079, 20.686], [8.963, 8.464, 22.743], [5.403, 2.236, 20.244], [9.29, 0.469, 20.33], [5.462, 3.214, 22.74], [0.22, 5.699, 24.514], [1.958, 1.74, 24.126], [3.661, 1.115, 18.122], [5.435, 0.327, 20.346], [8.735, 7.141, 16.57], [8.655, 4.386, 18.809], [0.214, 9.58, 23.019], [0.207, 0.445, 24.494], [8.965, 6.996, 24.139], [3.541, 7.444, 18.211], [7.212, 4.332, 23.036], [6.849, 6.108, 16.538], [3.71, 2.887, 24.555], [0.217, 8.142, 24.553], [3.715, 3.401, 16.74], [1.376, 10.097, 15.223], [2.992, 10.16, 16.597], [7.243, 1.344, 15.086], [7.79, 0.694, 17.329], [7.364, 8.611, 16.984], [1.908, 4.726, 16.597], [9.75, 5.33, 16.741], [9.091, 9.884, 11.895], [9.997, 2.141, 12.617], [8.542, 6.318, 12.944], [9.777, 0.521, 16.22], [8.746, 3.006, 16.781], [8.828, 7.086, 18.734], [9.368, 2.246, 14.667], [9.58, 4.658, 13.723], [2.305, 9.116, 18.47], [8.88, 9.849, 18.793], [9.699, 10.024, 14.007], [5.348, 6.752, 13.862], [10.379, 9.864, 15.37], [9.574, 4.027, 17.577]]}, "structure_after_r2SCAN": {"cell_angstrom": [10.5, 10.5, 30.0], "elements": "Si O O Si O O O O O O O O O O Si O O O O Si O Si O Si O O O Si O O Si O Si Si O O O O O Si O O Si Si Si Si Si O O O O O O Si Si O O O Si Si Si Si O O O O O O Si Si O O O O O Hf O O Hf Hf O O O Hf Hf O Hf O Hf O O Hf O O O O O O O O O O Hf Hf O Hf O Hf Hf Hf O O Hf O O O O O O O O Hf O O O O O O Hf O O Hf O Hf Hf O Hf O Hf Hf Hf O O O O O Y O Y O Y O Y O Y O O O Y O O O O O P P", "tags": "0110000011001011011111110101001001100110111010111110011011000011000001101222211212122212221112222212212111211111211122111211212112221111222121221111111111111111111111", "positions_angstrom": [[5.218, 5.362, 8.205], [2.278, 6.31, 11.303], [9.734, 3.766, 10.188], [4.324, 3.213, 6.316], [1.137, 1.319, 6.132], [6.629, 0.207, 6.334], [0.399, 10.289, 8.286], [4.559, 6.758, 7.646], [2.779, 3.728, 10.302], [0.95, 3.13, 14.966], [2.836, 3.386, 5.674], [2.194, 7.564, 6.862], [1.06, 8.493, 10.158], [7.838, 1.337, 8.452], [2.176, 2.416, 9.511], [0.241, 6.078, 9.848], [4.456, 1.588, 6.445], [9.058, 9.159, 9.922], [6.658, 4.987, 12.138], [4.669, 1.857, 17.12], [5.482, 5.468, 9.792], [3.987, 10.224, 9.498], [5.388, 0.855, 13.123], [5.362, 5.108, 13.294], [0.028, 6.51, 5.713], [10.317, 8.307, 15.93], [10.154, 7.907, 7.867], [0.88, 7.078, 10.953], [5.563, 3.87, 5.44], [4.366, 4.037, 7.739], [0.811, 4.418, 13.955], [4.326, 9.26, 6.493], [7.028, 4.199, 6.142], [9.529, 5.174, 9.389], [10.278, 7.37, 12.112], [3.38, 8.829, 8.858], [7.637, 2.713, 6.35], [4.51, 9.88, 10.998], [4.82, 0.938, 15.726], [1.472, 2.885, 6.41], [4.076, 4.728, 12.396], [7.058, 9.615, 12.034], [5.795, 0.052, 11.752], [0.607, 7.782, 6.544], [2.666, 4.738, 11.598], [0.201, 0.11, 6.665], [10.07, 2.407, 11.024], [8.153, 5.738, 10.163], [1.596, 5.586, 14.714], [6.193, 1.221, 10.699], [5.641, 4.13, 14.539], [1.792, 2.91, 8.002], [9.182, 0.542, 6.353], [6.799, 4.866, 10.503], [7.413, 1.826, 9.896], [9.522, 5.233, 7.763], [7.071, 3.407, 9.918], [3.09, 1.08, 9.493], [10.381, 8.952, 9.099], [7.81, 1.194, 6.85], [5.103, 0.162, 6.886], [3.623, 8.076, 7.432], [0.895, 1.856, 10.326], [8.766, 1.426, 10.707], [5.194, 0.178, 8.494], [0.514, 9.245, 5.829], [6.644, 5.122, 7.437], [0.252, 3.848, 5.937], [9.777, 5.136, 6.176], [6.001, 0.524, 14.587], [1.459, 4.125, 12.474], [8.309, 4.967, 5.454], [0.377, 4.828, 20.725], [5.683, 8.239, 22.636], [5.684, 5.52, 22.452], [2.186, 6.775, 24.034], [2.185, 5.521, 22.452], [8.324, 1.563, 19.276], [9.019, 5.595, 20.257], [5.681, 1.519, 24.025], [7.425, 9.62, 20.789], [3.931, 0.226, 24.39], [4.44, 8.315, 16.535], [7.432, 9.357, 22.922], [0.433, 4.112, 22.939], [2.18, 2.994, 22.643], [6.099, 7.65, 15.454], [7.43, 2.667, 24.459], [9.18, 1.519, 24.028], [9.183, 2.998, 22.647], [0.778, 0.988, 19.717], [5.61, 4.54, 16.566], [4.169, 5.824, 16.655], [7.432, 7.921, 24.456], [2.176, 0.271, 22.438], [9.187, 5.526, 22.458], [9.18, 0.272, 22.439], [2.185, 8.241, 22.635], [0.438, 9.208, 20.82], [0.431, 2.666, 24.461], [5.681, 0.268, 22.438], [0.657, 3.377, 17.892], [3.933, 4.109, 22.932], [6.982, 3.051, 19.285], [5.618, 7.377, 18.889], [5.585, 5.869, 20.348], [3.934, 7.923, 24.454], [2.34, 5.29, 20.329], [7.494, 8.297, 19.049], [2.037, 10.053, 20.054], [2.21, 5.827, 18.396], [3.68, 6.8, 20.265], [5.684, 6.773, 24.034], [5.859, 4.691, 18.705], [3.934, 9.738, 20.762], [6.348, 10.057, 18.496], [7.43, 0.225, 24.395], [3.936, 5.478, 24.407], [8.14, 7.243, 14.592], [6.204, 2.399, 17.394], [3.963, 4.305, 20.793], [3.934, 9.358, 22.918], [7.431, 4.31, 20.819], [6.09, 9.435, 14.704], [7.434, 5.478, 24.412], [7.407, 6.852, 20.604], [9.184, 8.244, 22.644], [5.636, 2.028, 20.172], [9.498, 0.241, 20.233], [5.683, 2.994, 22.64], [0.441, 5.479, 24.415], [2.18, 1.519, 24.026], [3.862, 0.904, 18.119], [5.649, 0.121, 20.261], [8.913, 6.93, 16.472], [8.875, 4.168, 18.737], [0.435, 9.36, 22.92], [0.428, 0.225, 24.395], [9.186, 6.776, 24.04], [3.715, 7.249, 18.159], [7.433, 4.112, 22.937], [7.028, 5.91, 16.427], [3.931, 2.667, 24.456], [0.438, 7.922, 24.454], [3.886, 3.207, 16.752], [1.574, 9.878, 15.142], [3.173, 9.97, 16.543], [7.411, 1.176, 15.013], [7.972, 0.457, 17.256], [7.551, 8.4, 16.918], [2.09, 4.54, 16.532], [9.938, 5.123, 16.671], [9.123, 9.866, 11.886], [10.065, 2.06, 12.577], [8.629, 6.192, 12.876], [9.991, 0.309, 16.178], [8.937, 2.799, 16.716], [9.019, 6.865, 18.634], [9.56, 2.042, 14.643], [9.69, 4.589, 13.722], [2.49, 8.921, 18.396], [9.087, 9.62, 18.706], [9.888, 9.927, 13.942], [5.467, 6.622, 13.825], [10.576, 9.675, 15.289], [9.776, 3.817, 17.498]]}, "run_times": ["melt and quench of 2 cells with the learned potential PET-MAD, 64 runs (166 atoms): 2,109 to 5,119 s each on 4 vCPUs (AMD EPYC, Intel Xeon).", "r²SCAN relaxation, 128 runs (166 atoms): 110 to 1,414 s each on 16 vCPUs (AMD EPYC, Intel Xeon).", "HSE06 single point, 4 runs (166 atoms): 738 to 1,141 s each on 16 vCPUs (Intel Xeon)."]}